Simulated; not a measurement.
{"series": "Core levels of the products of the adsorption of SiH3Cl on the close-packed faces of bare metals", "what_changes": "the metal", "about": "These values are gathered from the members' own records, and the series may have further members that aren't given here. A pair of members is compared in the methods that have both. The methods disagree on it if two put it in opposite orders, each by more than any stated margin, and it's otherwise too close to tell if one is within that margin. Signs are counted likewise. A percentage is null where the mean size is within the margin. Agreement between methods doesn't show that they're right.", "quantities": [{"quantity": "Si 2p3/2 binding energy from the Fermi level, in eV", "methods_and_checks": ["Plane-wave PAW DFT in VASP 6.6.1, as the difference of total energies with and without a core hole, corrected on a surface for the hole's periodic images. Each functional takes the same structure, which r²SCAN+rVV10 in our DFT code relaxed, mostly from a learned potential's proposal. Each element's binding energies are tied to one measured line, so the functionals' agreement on their size shows little, and it's their changes between members that test them. The runs have a frozen core, and on our test molecules r²SCAN's 2p shifts of Al, Si, P and S were on average 6 to 7% larger than all-electron PySCF's, by up to 0.6 eV, and some metals' were off by as large a share or more. A small shift whose initial- and final-state parts nearly cancel can be off by a larger one. A member with unlike atoms of an element gives the sort that its note names. Unless the quantity names an element, that atom can be of another element from one member to the next, as the one that binds comes first. Outside metals each face has its own zero, its vacuum level, so a change of binding energy between faces includes that of their potentials, and spectra wouldn't show it as it stands. Members can differ in their site and coverage, and their own records have the known errors."], "members": [{"member": "bare Co(0001)", "note": "2p3/2 of Si in ClH2Si, bonded to 2 H and Cl, and to 3 Co of the surface; its sort is unchecked against measurements", "r²SCAN": 100.33, "RPBE": 100.31, "PBEsol": 100.35}, {"member": "bare Cu(111)", "note": "2p3/2 of Si in ClH2Si, bonded to 2 H and Cl, and to 3 Cu of the surface; its sort is unchecked against measurements", "r²SCAN": 100.27, "RPBE": 100.28, "PBEsol": 100.29}, {"member": "bare Mo(110)", "note": "2p3/2 of Si in SiH2, bonded to 2 H, and to 4 Mo of the surface; its sort is unchecked against measurements", "r²SCAN": 99.1, "RPBE": 99.2, "PBEsol": 99.29}, {"member": "bare Ru(0001)", "note": "2p3/2 of Si in ClSi, bonded to Cl, and to 3 Ru of the surface; its sort is unchecked against measurements", "r²SCAN": 99.77, "RPBE": 99.79, "PBEsol": 99.87}, {"member": "bare Rh(111)", "note": "2p3/2 of Si in ClSi, bonded to Cl, and to 3 Rh of the surface; its sort is unchecked against measurements", "r²SCAN": 99.7, "RPBE": 99.73, "PBEsol": 99.83}, {"member": "bare W(110)", "note": "2p3/2 of Si in SiH3, bonded to 3 H, and to 3 W of the surface; its sort is unchecked against measurements", "r²SCAN": 99.77, "RPBE": 99.82, "PBEsol": 99.87}, {"member": "bare Ir(111)", "note": "2p3/2 of Si in ClSi, bonded to Cl, and to 3 Ir of the surface; its sort is unchecked against measurements", "r²SCAN": 100.37, "RPBE": 100.35, "PBEsol": 100.42}], "agreement": {"margin": 0.1, "all methods": {"on_each_member's_sign": {"agree": 7, "disagree": 0}, "on_each_pair's_order": {"agree": 15, "disagree": 0, "too_close_to_tell": 6}}, "RPBE against r²SCAN": {"on_each_member's_sign": {"agree": 7, "disagree": 0}, "on_each_pair's_order": {"agree": 15, "disagree": 0, "too_close_to_tell": 6}, "mean_difference": 0.0243, "mean_absolute_difference_as_percent_of_the_mean_size": 0.0, "mean_absolute_difference_in_changes_between_members_as_percent_of_their_mean_size": 9.3}, "PBEsol against r²SCAN": {"on_each_member's_sign": {"agree": 7, "disagree": 0}, "on_each_pair's_order": {"agree": 15, "disagree": 0, "too_close_to_tell": 6}, "mean_difference": 0.0871, "mean_absolute_difference_as_percent_of_the_mean_size": 0.1, "mean_absolute_difference_in_changes_between_members_as_percent_of_their_mean_size": 14.0}}}, {"quantity": "shift from free SiH3Cl's Si bonded to 3 H and Cl, in eV", "methods_and_checks": ["Plane-wave PAW DFT in VASP 6.6.1, as the difference of total energies with and without a core hole, corrected on a surface for the hole's periodic images. Each functional takes the same structure, which r²SCAN+rVV10 in our DFT code relaxed, mostly from a learned potential's proposal. Each element's binding energies are tied to one measured line, so the functionals' agreement on their size shows little, and it's their changes between members that test them. The runs have a frozen core, and on our test molecules r²SCAN's 2p shifts of Al, Si, P and S were on average 6 to 7% larger than all-electron PySCF's, by up to 0.6 eV, and some metals' were off by as large a share or more. A small shift whose initial- and final-state parts nearly cancel can be off by a larger one. A member with unlike atoms of an element gives the sort that its note names. Unless the quantity names an element, that atom can be of another element from one member to the next, as the one that binds comes first. Outside metals each face has its own zero, its vacuum level, so a change of binding energy between faces includes that of their potentials, and spectra wouldn't show it as it stands. Members can differ in their site and coverage, and their own records have the known errors."], "members": [{"member": "bare Co(0001)", "note": "2p3/2 of Si in ClH2Si, bonded to 2 H and Cl, and to 3 Co of the surface; counted from free SiH3Cl's Si bonded to 3 H and Cl; its sort is unchecked against measurements", "r²SCAN": -2.71, "RPBE": -2.87, "PBEsol": -2.54}, {"member": "bare Cu(111)", "note": "2p3/2 of Si in ClH2Si, bonded to 2 H and Cl, and to 3 Cu of the surface; counted from free SiH3Cl's Si bonded to 3 H and Cl; its sort is unchecked against measurements", "r²SCAN": -2.93, "RPBE": -3.08, "PBEsol": -2.78}, {"member": "bare Mo(110)", "note": "2p3/2 of Si in SiH2, bonded to 2 H, and to 4 Mo of the surface; counted from free SiH3Cl's Si bonded to 3 H and Cl; its sort is unchecked against measurements", "r²SCAN": -4.31, "RPBE": -4.32, "PBEsol": -3.97}, {"member": "bare Ru(0001)", "note": "2p3/2 of Si in ClSi, bonded to Cl, and to 3 Ru of the surface; counted from free SiH3Cl's Si bonded to 3 H and Cl; its sort is unchecked against measurements", "r²SCAN": -3.24, "RPBE": -3.32, "PBEsol": -2.95}, {"member": "bare Rh(111)", "note": "2p3/2 of Si in ClSi, bonded to Cl, and to 3 Rh of the surface; counted from free SiH3Cl's Si bonded to 3 H and Cl; its sort is unchecked against measurements", "r²SCAN": -3.22, "RPBE": -3.27, "PBEsol": -2.87}, {"member": "bare W(110)", "note": "2p3/2 of Si in SiH3, bonded to 3 H, and to 3 W of the surface; counted from free SiH3Cl's Si bonded to 3 H and Cl; its sort is unchecked against measurements", "r²SCAN": -3.37, "RPBE": -3.46, "PBEsol": -3.21}, {"member": "bare Ir(111)", "note": "2p3/2 of Si in ClSi, bonded to Cl, and to 3 Ir of the surface; counted from free SiH3Cl's Si bonded to 3 H and Cl; its sort is unchecked against measurements", "r²SCAN": -2.12, "RPBE": -2.27, "PBEsol": -1.93}], "agreement": {"margin": 0.1, "all methods": {"on_each_member's_sign": {"agree": 7, "disagree": 0}, "on_each_pair's_order": {"agree": 19, "disagree": 0, "too_close_to_tell": 2}}, "RPBE against r²SCAN": {"on_each_member's_sign": {"agree": 7, "disagree": 0}, "on_each_pair's_order": {"agree": 20, "disagree": 0, "too_close_to_tell": 1}, "mean_difference": -0.0986, "mean_absolute_difference_as_percent_of_the_mean_size": 3.2, "mean_absolute_difference_in_changes_between_members_as_percent_of_their_mean_size": 8.8}, "PBEsol against r²SCAN": {"on_each_member's_sign": {"agree": 7, "disagree": 0}, "on_each_pair's_order": {"agree": 19, "disagree": 0, "too_close_to_tell": 2}, "mean_difference": 0.236, "mean_absolute_difference_as_percent_of_the_mean_size": 7.5, "mean_absolute_difference_in_changes_between_members_as_percent_of_their_mean_size": 13.2}}}, {"quantity": "Cl 2p3/2 binding energy from the Fermi level, in eV", "methods_and_checks": ["Plane-wave PAW DFT in VASP 6.6.1, as the difference of total energies with and without a core hole, corrected on a surface for the hole's periodic images. Each functional takes the same structure, which r²SCAN+rVV10 in our DFT code relaxed, mostly from a learned potential's proposal. Each element's binding energies are tied to one measured line, so the functionals' agreement on their size shows little, and it's their changes between members that test them. The runs have a frozen core, and on our test molecules r²SCAN's 2p shifts of Al, Si, P and S were on average 6 to 7% larger than all-electron PySCF's, by up to 0.6 eV, and some metals' were off by as large a share or more. A small shift whose initial- and final-state parts nearly cancel can be off by a larger one. A member with unlike atoms of an element gives the sort that its note names. Unless the quantity names an element, that atom can be of another element from one member to the next, as the one that binds comes first. Outside metals each face has its own zero, its vacuum level, so a change of binding energy between faces includes that of their potentials, and spectra wouldn't show it as it stands. Members can differ in their site and coverage, and their own records have the known errors."], "members": [{"member": "bare Co(0001)", "note": "2p3/2 of Cl in ClH2Si, bonded to Si; its sort is unchecked against measurements", "r²SCAN": 199.43, "RPBE": 199.42, "PBEsol": 199.38}, {"member": "bare Cu(111)", "note": "2p3/2 of Cl in ClH2Si, bonded to Si; its sort is unchecked against measurements", "r²SCAN": 198.89, "RPBE": 198.9, "PBEsol": 198.87}, {"member": "bare Mo(110)", "note": "2p3/2 of Cl, bonded to 3 Mo of the surface; its sort is unchecked against measurements", "r²SCAN": 199.36, "RPBE": 199.4, "PBEsol": 199.43}, {"member": "bare Ru(0001)", "note": "2p3/2 of Cl in ClSi, bonded to Si; its sort is unchecked against measurements", "r²SCAN": 199.14, "RPBE": 199.16, "PBEsol": 199.12}, {"member": "bare Rh(111)", "note": "2p3/2 of Cl in ClSi, bonded to Si; its sort is unchecked against measurements", "r²SCAN": 199.15, "RPBE": 199.17, "PBEsol": 199.12}, {"member": "bare W(110)", "note": "2p3/2 of Cl, bonded to 3 W of the surface; its sort is unchecked against measurements", "r²SCAN": 199.61, "RPBE": 199.66, "PBEsol": 199.7}, {"member": "bare Ir(111)", "note": "2p3/2 of Cl in ClSi, bonded to Si; its sort is unchecked against measurements", "r²SCAN": 199.6, "RPBE": 199.6, "PBEsol": 199.57}], "agreement": {"margin": 0.1, "all methods": {"on_each_member's_sign": {"agree": 7, "disagree": 0}, "on_each_pair's_order": {"agree": 18, "disagree": 0, "too_close_to_tell": 3}}, "RPBE against r²SCAN": {"on_each_member's_sign": {"agree": 7, "disagree": 0}, "on_each_pair's_order": {"agree": 18, "disagree": 0, "too_close_to_tell": 3}, "mean_difference": 0.0186, "mean_absolute_difference_as_percent_of_the_mean_size": 0.0, "mean_absolute_difference_in_changes_between_members_as_percent_of_their_mean_size": 8.0}, "PBEsol against r²SCAN": {"on_each_member's_sign": {"agree": 7, "disagree": 0}, "on_each_pair's_order": {"agree": 18, "disagree": 0, "too_close_to_tell": 3}, "mean_difference": 0.00143, "mean_absolute_difference_as_percent_of_the_mean_size": 0.0, "mean_absolute_difference_in_changes_between_members_as_percent_of_their_mean_size": 18.7}}}, {"quantity": "shift from free SiH3Cl's Cl bonded to Si, in eV", "methods_and_checks": ["Plane-wave PAW DFT in VASP 6.6.1, as the difference of total energies with and without a core hole, corrected on a surface for the hole's periodic images. Each functional takes the same structure, which r²SCAN+rVV10 in our DFT code relaxed, mostly from a learned potential's proposal. Each element's binding energies are tied to one measured line, so the functionals' agreement on their size shows little, and it's their changes between members that test them. The runs have a frozen core, and on our test molecules r²SCAN's 2p shifts of Al, Si, P and S were on average 6 to 7% larger than all-electron PySCF's, by up to 0.6 eV, and some metals' were off by as large a share or more. A small shift whose initial- and final-state parts nearly cancel can be off by a larger one. A member with unlike atoms of an element gives the sort that its note names. Unless the quantity names an element, that atom can be of another element from one member to the next, as the one that binds comes first. Outside metals each face has its own zero, its vacuum level, so a change of binding energy between faces includes that of their potentials, and spectra wouldn't show it as it stands. Members can differ in their site and coverage, and their own records have the known errors."], "members": [{"member": "bare Co(0001)", "note": "2p3/2 of Cl in ClH2Si, bonded to Si; counted from free SiH3Cl's Cl bonded to Si; its sort is unchecked against measurements", "r²SCAN": -1.82, "RPBE": -2.01, "PBEsol": -1.8}, {"member": "bare Cu(111)", "note": "2p3/2 of Cl in ClH2Si, bonded to Si; counted from free SiH3Cl's Cl bonded to Si; its sort is unchecked against measurements", "r²SCAN": -2.52, "RPBE": -2.71, "PBEsol": -2.49}, {"member": "bare Mo(110)", "note": "2p3/2 of Cl, bonded to 3 Mo of the surface; counted from free SiH3Cl's Cl bonded to Si; its sort is unchecked against measurements", "r²SCAN": -2.26, "RPBE": -2.37, "PBEsol": -2.11}, {"member": "bare Ru(0001)", "note": "2p3/2 of Cl in ClSi, bonded to Si; counted from free SiH3Cl's Cl bonded to Si; its sort is unchecked against measurements", "r²SCAN": -2.07, "RPBE": -2.19, "PBEsol": -1.99}, {"member": "bare Rh(111)", "note": "2p3/2 of Cl in ClSi, bonded to Si; counted from free SiH3Cl's Cl bonded to Si; its sort is unchecked against measurements", "r²SCAN": -1.98, "RPBE": -2.08, "PBEsol": -1.87}, {"member": "bare W(110)", "note": "2p3/2 of Cl, bonded to 3 W of the surface; counted from free SiH3Cl's Cl bonded to Si; its sort is unchecked against measurements", "r²SCAN": -1.74, "RPBE": -1.88, "PBEsol": -1.67}, {"member": "bare Ir(111)", "note": "2p3/2 of Cl in ClSi, bonded to Si; counted from free SiH3Cl's Cl bonded to Si; its sort is unchecked against measurements", "r²SCAN": -1.1, "RPBE": -1.26, "PBEsol": -1.07}], "agreement": {"margin": 0.1, "all methods": {"on_each_member's_sign": {"agree": 7, "disagree": 0}, "on_each_pair's_order": {"agree": 18, "disagree": 0, "too_close_to_tell": 3}}, "RPBE against r²SCAN": {"on_each_member's_sign": {"agree": 7, "disagree": 0}, "on_each_pair's_order": {"agree": 18, "disagree": 0, "too_close_to_tell": 3}, "mean_difference": -0.144, "mean_absolute_difference_as_percent_of_the_mean_size": 7.5, "mean_absolute_difference_in_changes_between_members_as_percent_of_their_mean_size": 8.5}, "PBEsol against r²SCAN": {"on_each_member's_sign": {"agree": 7, "disagree": 0}, "on_each_pair's_order": {"agree": 18, "disagree": 0, "too_close_to_tell": 3}, "mean_difference": 0.07, "mean_absolute_difference_as_percent_of_the_mean_size": 3.6, "mean_absolute_difference_in_changes_between_members_as_percent_of_their_mean_size": 10.8}}}, {"quantity": "shift from the substrate's own line, of a surface atom that the species has changed, in eV", "methods_and_checks": ["Plane-wave PAW DFT in VASP 6.6.1, as the difference of total energies with and without a core hole, corrected on a surface for the hole's periodic images. Each functional takes the same structure, which r²SCAN+rVV10 in our DFT code relaxed, mostly from a learned potential's proposal. Each element's binding energies are tied to one measured line, so the functionals' agreement on their size shows little, and it's their changes between members that test them. The runs have a frozen core, and on our test molecules r²SCAN's 2p shifts of Al, Si, P and S were on average 6 to 7% larger than all-electron PySCF's, by up to 0.6 eV, and some metals' were off by as large a share or more. A small shift whose initial- and final-state parts nearly cancel can be off by a larger one. A member with unlike atoms of an element gives the sort that its note names. Unless the quantity names an element, that atom can be of another element from one member to the next, as the one that binds comes first. Outside metals each face has its own zero, its vacuum level, so a change of binding energy between faces includes that of their potentials, and spectra wouldn't show it as it stands. Members can differ in their site and coverage, and their own records have the known errors."], "members": [{"member": "bare Co(0001)", "note": "2p3/2 of surface Co bonded to H and 9 Co, and to Si of the species; its own record has a doubt; its sort is unchecked against measurements", "r²SCAN": 0.05, "RPBE": 0.03, "PBEsol": 0.0}, {"member": "bare Cu(111)", "note": "2p3/2 of surface Cu bonded to 9 Cu, and to Si of the species; the mean of 1 at -0.19 and 1 at 0.32 in r²SCAN; its sort is unchecked against measurements", "r²SCAN": 0.07, "RPBE": 0.06, "PBEsol": 0.06}, {"member": "bare Mo(110)", "note": "3d5/2 of surface Mo bonded to 10 Mo, and to Si of the species; its sort is unchecked against measurements", "r²SCAN": -0.25, "RPBE": -0.26, "PBEsol": -0.27}, {"member": "bare Ru(0001)", "note": "3d5/2 of surface Ru bonded to H and 9 Ru, and to Si of the species; its sort is unchecked against measurements", "r²SCAN": -0.37, "RPBE": -0.36, "PBEsol": -0.38}, {"member": "bare Rh(111)", "note": "3d5/2 of surface Rh bonded to H and 9 Rh, and to Si of the species; its sort is unchecked against measurements", "r²SCAN": -0.16, "RPBE": -0.19, "PBEsol": -0.23}, {"member": "bare W(110)", "note": "4f7/2 of surface W bonded to H and 10 W, and to Si of the species; its sort is unchecked against measurements", "r²SCAN": -0.34, "RPBE": -0.32, "PBEsol": -0.32}, {"member": "bare Ir(111)", "note": "4f7/2 of surface Ir bonded to H and 9 Ir, and to Si of the species; its sort is unchecked against measurements", "r²SCAN": -0.03, "RPBE": -0.06, "PBEsol": -0.09}], "agreement": {"margin": 0.1, "all methods": {"on_each_member's_sign": {"agree": 4, "disagree": 0, "too_close_to_tell": 3}, "on_each_pair's_order": {"agree": 13, "disagree": 0, "too_close_to_tell": 8}}, "RPBE against r²SCAN": {"on_each_member's_sign": {"agree": 4, "disagree": 0, "too_close_to_tell": 3}, "on_each_pair's_order": {"agree": 14, "disagree": 0, "too_close_to_tell": 7}, "mean_difference": -0.01, "mean_absolute_difference_as_percent_of_the_mean_size": 10.2, "mean_absolute_difference_in_changes_between_members_as_percent_of_their_mean_size": 10.3}, "PBEsol against r²SCAN": {"on_each_member's_sign": {"agree": 4, "disagree": 0, "too_close_to_tell": 3}, "on_each_pair's_order": {"agree": 14, "disagree": 0, "too_close_to_tell": 7}, "mean_difference": -0.0286, "mean_absolute_difference_as_percent_of_the_mean_size": 18.9, "mean_absolute_difference_in_changes_between_members_as_percent_of_their_mean_size": 17.7}}}]}